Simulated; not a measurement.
{"formula": "Bi2WO6", "space_group": "Pca2_1", "property": "point defect", "of": {"defect": "Cr on W's site"}, "method": {"name": "r²SCAN supercell at one k-point, searched from several starting structures in PBEsol, relaxed in VASP, given its energies by single points in our DFT code, corrected for its size, and set against HSE06's band edges", "program": "VASP 6.6.1 for the supercells' structures, with our DFT code for their energies, our DFT code for the band edges and the permittivity, and pydefect 0.10.1 for the correction", "known_error": "Twenty-nine levels of Ti to Cu, nearly all in tetrahedral semiconductors, were 0.2 eV from measured ones on average, but both in gaps of over 3.5 eV were 0.8 too high; formation energies were 0.5 eV off for Schottky and Frenkel pairs, nearly all in halides, and a like calculation of neutral oxygen vacancies was 0.8 eV off. All those tests but the oxygen vacancies' had VASP's energies for the supercells, and not our DFT code's. The cells weren't relaxed again in our DFT code, which would usually change the energies only slightly. A capture's relaxation and emission peak are more sensitive to that."}, "notes": ["Charges from +2 to −4 were calculated, in a supercell of 144 atoms whose images lie 11.0 Å apart. There, at one mean-value k-point, away from Γ, VASP relaxed 36 defect structures with PBEsol, and then, with r²SCAN, the best at each charge that the defect held. A relaxation stops, often at its first step in the second functional, once it is predicted to gain under 4 meV more in the first or 8 meV in the second, and that gain is counted. One that runs out of steps may have up to 50 meV left. The size correction (after Kumagai and Oba) uses a static permittivity of 34 to 49 by axis."], "caution": "Some of these results are doubtful; see the notes after them.", "structure": {"cell": {"a": 5.48, "b": 16.569, "c": 5.5}, "sites": [["Bi", "4a", 0.0228, 0.0768, 0], ["Bi", "4a", 0.0242, 0.5768, 0.4917], ["W", "4a", -0.0042, 0.7503, 0.0297], ["O", "4a", 0.0701, 0.1422, 0.6092], ["O", "4a", 0.0755, 0.643, 0.0977], ["O", "4a", 0.2149, 0.7694, 0.7952], ["O", "4a", 0.2283, 0.2688, 0.8498], ["O", "4a", 0.2356, 1.0003, 0.2863], ["O", "4a", 0.2352, 0.5005, 0.7766]], "relaxed_in": "r²SCAN", "starting_structure": "a measured one from the Crystallography Open Database"}, "values": {"host_band_gap_eV": 3.35, "stable_charges": null, "transition_levels": [{"charges": "0/-1", "above_valence_band_eV": 1.93, "below_conduction_band_eV": 1.42}, {"charges": "-1/-2", "above_valence_band_eV": 2.01, "below_conduction_band_eV": 1.34}, {"charges": "-2/-3", "above_valence_band_eV": 2.11, "below_conduction_band_eV": 1.25}, {"charges": "-3/-4", "above_valence_band_eV": 3.15, "below_conduction_band_eV": 0.2}], "formation_energy_with_fermi_level_at_valence_band_top_eV": {"0": 1.11, "-1": 3.04, "-2": 5.06, "-3": 7.16, "-4": 10.32}, "formation_energy_with_fermi_level_in_mid_gap_eV": 1.11, "growth_for_these_energies": {"favours_the_defect": "most", "chemical_potentials_from_elements_at_0_K_eV": {"Cr": -4.44, "W": -6.5}, "in_equilibrium_with": ["O₂ gas at 1000 K and 1 bar", "solid Cr₂O₃ from the Materials Project", "solid Bi₆Cr₂O₁₅ from the Materials Project"]}, "unpaired_electrons": {"0": 0, "-1": 1, "-2": 2, "-3": 3, "-4": 4}, "capture_of_a_carrier": {"charge_before": -1, "captures": "hole", "zero_phonon_line_eV": 1.93, "relaxation_energy_eV": 0.96, "mean_phonon_energy_meV": 65, "huang_rhys_factor": 14.7, "classical_barrier_to_nonradiative_capture_eV": 0.25, "emission_peak_if_radiative_eV": 0.97, "emission_width_at_300_K_eV": 0.64}}, "ground_state": {"method": "r²SCAN", "program": "our DFT code", "energy_above_hull_meV_per_atom": 0, "magnetic_order": "none"}, "notes_on_the_results": {"notes": ["Aligned by the mean electrostatic potential, HSE06's valence-band top lies 0.54 eV below r²SCAN's, and its conduction-band bottom 0.33 eV above r²SCAN's, whose gap is 2.48 eV with the supercell's settings. These values leave out spin–orbit coupling, which narrows the ground state's gap by 0.03 eV. Unless it is said below, a deep level stays put while those edges move, so its depth changes by that edge's shift.", "The formation energies and levels are from single points in our DFT code with r²SCAN, at the same k-point, on the structures that VASP relaxed: the perfect cell's and the defect's at charges of +2, +1, 0, −1, −2, −3 and −4, and also as the trapped hole distorts it. The elements' energies are our DFT code's too, as the chemical potentials are. The structures, the spins, the orbitals that decide which states count and the relaxation that follows a capture are VASP's. So are r²SCAN's own gap and band edges above, and the energy by which the perfect crystal traps a carrier, which therefore compares only roughly with the energies here.", "At a charge of −4 the electron has a wide orbital made of the band's own states, so that electron's energy is counted from the conduction-band bottom, and moves with it from r²SCAN to HSE06.", "At a charge of 0, it has 4 O at 1.66 to 1.70 Å, where W had 6 O at 1.79 to 2.18 Å (of which 2 O are now 2.42 to 2.47 Å away). At a charge of −1, with one unpaired electron and 78% of the atoms' spin on one Cr, it has 6 O at 1.74 to 2.29 Å, where W had 6 O at 1.79 to 2.18 Å. At a charge of −2, with two unpaired electrons and 89% of the atoms' spin on one Cr, it has 6 O at 1.76 to 2.22 Å, where W had 6 O at 1.79 to 2.18 Å. At a charge of −3, with three unpaired electrons and 91% of the atoms' spin on one Cr, it has 6 O at 1.96 to 2.04 Å, where W had 6 O at 1.79 to 2.18 Å. At a charge of −4, with four unpaired electrons and 67% of the atoms' spin on one Cr, it has 6 O at 1.96 to 2.04 Å, where W had 6 O at 1.79 to 2.18 Å. At a charge of +1 the defect has the localised hole. It is shared by two O, which close from 2.71 to 2.34 Å and hold 56% and 24% of its orbital.", "At a charge of +2 it or the atoms near it can rearrange, but the best such structure that was found misses being stable by 0.13 eV where it comes nearest: it has 6 O at 1.69 to 1.98 Å, where W had 6 O at 1.79 to 2.18 Å, and lies 0.4 Å off the site, and one O atom has moved 0.9 Å off its site, and two O have formed a bond of 1.44 Å.", "At a charge of −1 the defect can capture a hole from the valence-band top, which frees 1.93 eV. The atoms then move, by 4.0 amu^½ Å in mass-weighted distance, and give 0.96 eV to phonons, so the emission peaks at 0.97 eV. Of that relaxation, 0.21 eV is the correction for the cell's size, mostly for the ions' polarisation beyond it. The motion and its forces are only those within the cell. By the forces that set off that motion, the phonons' mean energy is 65 meV, and so the Huang–Rhys factor is 15. That makes the band 0.59 eV wide at half its height in the cold, and 0.64 eV at 300 K. The two states' parabolas cross 0.25 eV up, which is the classical barrier to capture without light. Any error in HSE06's gap passes into these energies. Stiff modes rule the phonons' mean energy, so the Huang–Rhys factor is a lower bound. This isn't the light of a transition within Cr's own d or f shells, which wasn't calculated. The hole is taken from its band's edge, though by this method it first traps itself in this crystal, by 0.32 eV, which would lower the zero-phonon line by as much. In our tests in GaN, this method's emission peaks were 0.15 to 0.9 eV too low.", "At a charge of −2 and −4 at least one starting structure didn't settle, or rearranged the whole cell, and is left out. Where Cr has a partly filled d or f shell, its levels are less sure, since r²SCAN misplaces such a shell. That near the conduction-band bottom, and at so high a charge, (−3/−4) may not lie in the gap at all, given the error of the correction for the cell's size.", "A hole traps itself beside it by 0.43 eV, and in the perfect crystal by 0.32 eV, both by VASP, so the defect hardly binds it, and the energy and levels at a charge of +1 aren't counted.", "These numbers aren't settled, and are only for information. With the Fermi level at the valence-band top, the formation energy came out at 0.80 eV at a charge of +2 and 0.67 eV at +1. A localised carrier's energy is from an orbital of the distorted cell without it, and moves with its band edge from r²SCAN to HSE06. Counted from the valence-band top, the runs put the level (+1/0) at 0.44 eV.", "O₂ is taken as no richer than at 1000 K and 1 bar, and all else is at 0 K. With the Fermi level less than 0.97 eV below the conduction-band bottom its energy is below zero, so it would form until it had pushed the Fermi level back.", "The charges −1 and −2 are stable by 0.05 eV at most, which is within this method's error, so they may not all be stable. An electron that might trap itself beside it wasn't sought. Only the nearest neighbours are listed, so longer bonds may be left out. In such a compound of Bi and W, HSE06's gap may be too wide as well as too narrow, and the levels' depths err with it. The edges' error also passes into the formation energies of charged states, and of those with a shallow or localised carrier.", "With two or more holes, this defect may have a lower structure than the search found, since the atoms around it can then bond or move in more ways than were tried. So the values that this is likeliest to change aren't given, and the others are for the structures that were found.", "The remaining notes are on the crystal's structure and ground state.", "Without spin–orbit coupling, a wide gap in r²SCAN of an oxide of Bi is typically within about 10% of the measured edge of absorption."]}, "run_times": {"this_property": ["Our DFT code, r²SCAN single point, 10 runs: from 54 s (36 atoms, 18 k-points) to 9.8 min (144 atoms, 1 k-point, spin-polarised, charged cell) on 4 vCPUs (Intel Xeon), summing to 48 min.", "Our DFT code, HSE06 single point with band energies (36 atoms, 18 k-points, bands at 1 k-point): 3.6 min on 16 vCPUs (AMD EPYC).", "Our DFT code, r²SCAN single point with band energies, 2 runs (36 atoms, 36 k-points): 41 s (bands at 4 k-points) and 55 s (bands at 14 k-points) on 4 vCPUs.", "Our DFT code, r²SCAN DFPT Γ-point phonons, permittivity and Born charges with their ground state (36 atoms, 32 k-points, further k-points of its own for the field's response): 10 s on one H100 GPU.", "pydefect, finite-size charge corrections, 44 runs: 2 to 18 s each on 4 vCPUs, summing to 2.6 min.", "Its runs, timed or not, include those on the perfect crystal, and any on an element, but not those behind its hull of competing phases."]}}